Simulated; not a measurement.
{"material": "LaSc₀.₇₅Lu₀.₂₅O₃/SrZrO₃ on SrZrO₃(001)", "family": "junctions of perovskite oxides", "design": {"substrate": "SrZrO3", "face": "001", "first": "LaSc0.75Lu0.25O3", "second": "SrZrO3"}, "junction": "LaSc₀.₇₅Lu₀.₂₅O₃/SrZrO₃ on SrZrO₃(001)", "structure": "perovskite", "substrate": "SrZrO₃", "face": "(001)", "method": {"program": "dft", "version": "0.2.0 for most permittivities and relaxations of superlattices", "settings": "PAW at 520 eV. Each layer is relaxed in r²SCAN as a strained bulk crystal. Its band edges are those of a dielectric-dependent hybrid, which is PBE0 with its share of exact exchange set once to the inverse of the layer's electronic permittivity in r²SCAN. r²SCAN adds the shifts from a finer k-mesh and from spin–orbit coupling. The potentials at the atoms of an r²SCAN superlattice line up the two layers, whose middles are held while the interfaces relax, and the barriers are the mean of its two interfaces'."}, "check_against_measurements": {"summary": "The barrier for holes was compared with five measured junctions (Schafranek et al., 2011; Treske et al., 2015; Baniecki et al., 2017; Kim et al., 2019; Hoffmann et al., 2026), which are too few for a verdict. Two of the five are photoemission values that their authors think 0.3 and 0.4 eV too small, and two more junctions were left out since laboratories disagree. Its mean error was 0.58 eV in a value, more than the measured values' mean size of 0.34 eV, and 0.43 eV in a change between two junctions, which beats predicting no change (0.73 eV) only through one of the five. Two barriers calculated as 1.1 eV were measured as 0.16 and 0.30 eV, and one calculated as −0.54 eV as 0.15 eV. HSE06, which hadn't been chosen beforehand, did better on the same five, with 0.37 eV in a value and 0.16 eV in a change. The barrier for electrons did worse than predicting no change, with a mean error of 1.2 eV on six junctions, whose values were derived from valence offsets and gaps, or from tunnelling fits that their authors call underestimates (Kim et al., 2017 and 2019; Cho et al., 2021). Alloys and the gaps are unchecked.", "properties": {"barrier for holes": {"bar": "missed, with too few cases, an error in a change of 0.43 eV, against a bar of 0.35 and 0.73 for predicting no change, and an error in a value of 0.58 eV, against a bar of 0.17", "least_change_taken_as_resolved": "0.75 eV"}}, "failed": {"barrier for electrons": "an error in a change of 0.83 eV, against a bar of 0.13 and 0.27 for predicting no change"}}, "warnings": "An alloy is one small ordered cell, the interfaces are undoped, and the atoms don't vibrate. Whether a layer could be grown, or would relax its strain, separate or take another structure, is untested. Each bulk layer keeps a centre of inversion, so a ferroelectric is calculated unpolarised. The superlattice's free planes can polarise. In five junctions with a titanate, barring their moves in the plane changed the r²SCAN line-up by up to 0.05 eV. Relaxed in the DFT code's r²SCAN, eleven alloys' lattice constants lay from 0.1% below to 0.8% above the interpolated ones, so an alloy's strains can be out by that much. Two B cations in equal amounts are in rock-salt order, whose gap may be far from a random alloy's. The layers share an AO plane at one interface and a BO₂ plane at the other, and the barriers are the mean of the two. Those planes leave no charge even where the cations' valences differ, so any electron gas is left out.", "definitions": "The barrier for electrons is the second layer's conduction edge less the first's, and that for holes is the first's valence edge less the second's. Of the four methods, the last is the result, and the only one that the check against measurements speaks of. The substrate only sets the lattice in the plane. Strain is positive under tension, against a lattice that in an alloy is interpolated linearly between calculated ones.", "barriers_from_the_first_layer_into_the_second_eV": {"r²SCAN": {"electrons": -0.555, "holes": 0.588}, "HSE06": {"electrons": -0.914, "holes": 0.463}, "dielectric-dependent hybrid": {"electrons": -0.823, "holes": 0.579}, "that hybrid with spin–orbit coupling": {"electrons": -0.836, "holes": 0.746}}, "calculated_alignment": "staggered (type II)", "layers": [{"material": "LaSc₀.₇₅Lu₀.₂₅O₃", "is_an_ordered_model_of_an_alloy": true, "strains_along_the_cell_vectors_in_the_plane_percent": [0.59, 0.59], "principal_strains_in_the_plane_percent": [0.59, 0.59], "strain_along_the_growth_percent": -0.47, "mean_bonds_A": {"Sc–O": 2.12, "Lu–O": 2.19}, "warning": "The spin–orbit shift of a valence edge with Lu 4f in it is r²SCAN's, and is too large. In LaLuO₃ the DFT code gives 0.21 eV in r²SCAN, and 0.04 eV in the hybrid itself.", "mean_B_O_B_angles_degrees": {"in the plane": 147.8, "across the plane": 144.7}, "electronic_permittivity_r2scan": 4.57, "share_of_exact_exchange": 0.219, "orbitals_of_the_edges_r2scan": {"valence": {"O 2p": 0.778, "Lu 4f": 0.194, "La 5d": 0.013}, "conduction": {"O 2p": 0.021, "Sc 3d": 0.563, "Lu 5d": 0.048, "La 5d": 0.095, "La 4f": 0.273}}, "gap_eV": {"r²SCAN": 4.25, "HSE06": 5.752, "dielectric-dependent hybrid": 6.175, "that hybrid with spin–orbit coupling": 6.015}, "structure_before_relaxing_A": {"symbols": ["O", "O", "O", "O", "O", "O", "O", "O", "O", "O", "O", "O", "Sc", "Sc", "Sc", "Lu", "La", "La", "La", "La"], "cell": [[5.812, 0.0, 0.0], [0.0, 5.812, 0.0], [0.0, 0.0, 8.143283]], "positions": [[1.3077, 1.5983, -0.203565], [4.2137, 1.3077, 0.203565], [1.5983, 4.5043, -0.203565], [4.5043, 4.2137, 0.203565], [0.290624, 0.0, 2.035821], [2.615376, 2.906, 2.035821], [1.3077, 1.5983, 4.275207], [4.2137, 1.3077, 3.868076], [1.5983, 4.5043, 4.275207], [4.5043, 4.2137, 3.868076], [-0.290624, 0.0, 6.107462], [3.196624, 2.906, 6.107462], [0.0, 0.0, 0.0], [2.906, 2.906, 0.0], [0.0, 0.0, 4.071641], [2.906, 2.906, 4.071641], [2.906, 0.0, 2.035821], [0.0, 2.906, 2.035821], [2.906, 0.0, 6.107462], [0.0, 2.906, 6.107462]]}, "structure_after_relaxing_A": {"symbols": ["O", "O", "O", "O", "O", "O", "O", "O", "O", "O", "O", "O", "Sc", "Sc", "Sc", "Lu", "La", "La", "La", "La"], "cell": [[5.812, 0.0, 0.0], [0.0, 5.812, 0.0], [-0.013099, -0.019855, 8.133388]], "positions": [[1.196402, 1.684548, 7.702256], [4.115049, 1.195962, 0.439803], [1.683852, 4.596183, 7.693585], [4.602499, 4.107597, 0.431132], [0.601407, 0.203132, 2.024312], [2.287552, 3.11759, 1.980561], [1.110724, 1.718156, 4.523438], [4.093897, 1.114259, 3.59842], [1.705004, 4.677886, 4.534968], [4.688178, 4.073989, 3.60995], [5.197495, -0.222988, 6.109076], [3.511349, 2.674555, 6.152827], [-0.0, 0.0, 0.0], [2.906, 2.906, 0.0], [-0.006549, -0.009928, 4.066694], [2.899451, 2.896072, 4.066694], [2.961973, -0.241869, 1.997522], [-0.057736, 2.646398, 2.005716], [2.836929, 0.222013, 6.135866], [0.044638, 3.145747, 6.127672]]}}, {"material": "SrZrO₃", "is_an_ordered_model_of_an_alloy": false, "strains_along_the_cell_vectors_in_the_plane_percent": [0.0, 0.0], "principal_strains_in_the_plane_percent": [0.0, 0.0], "strain_along_the_growth_percent": -0.1, "mean_bonds_A": {"Zr–O": 2.1}, "mean_B_O_B_angles_degrees": {"in the plane": 156.2, "across the plane": 155.5}, "electronic_permittivity_r2scan": 4.25, "share_of_exact_exchange": 0.236, "orbitals_of_the_edges_r2scan": {"valence": {"O 2p": 0.979, "Sr 5s": 0.009}, "conduction": {"O 2p": 0.024, "Zr 4d": 0.976}}, "gap_eV": {"r²SCAN": 4.283, "HSE06": 5.302, "dielectric-dependent hybrid": 5.932, "that hybrid with spin–orbit coupling": 5.925}, "structure_before_relaxing_A": {"symbols": ["O", "O", "O", "O", "O", "O", "O", "O", "O", "O", "O", "O", "Zr", "Zr", "Zr", "Zr", "Sr", "Sr", "Sr", "Sr"], "cell": [[5.812, 0.0, 0.0], [0.0, 5.812, 0.0], [0.0, 0.0, 8.22]], "positions": [[1.3077, 1.5983, -0.205485], [4.2137, 1.3077, 0.205485], [1.5983, 4.5043, -0.205485], [4.5043, 4.2137, 0.205485], [0.290621, 0.0, 2.055], [2.615379, 2.906, 2.055], [1.3077, 1.5983, 4.315485], [4.2137, 1.3077, 3.904515], [1.5983, 4.5043, 4.315485], [4.5043, 4.2137, 3.904515], [-0.290621, 0.0, 6.165], [3.196621, 2.906, 6.165], [0.0, 0.0, 0.0], [2.906, 2.906, 0.0], [0.0, 0.0, 4.11], [2.906, 2.906, 4.11], [2.906, 0.0, 2.055], [0.0, 2.906, 2.055], [2.906, 0.0, 6.165], [0.0, 2.906, 6.165]]}, "structure_after_relaxing_A": {"symbols": ["O", "O", "O", "O", "O", "O", "O", "O", "O", "O", "O", "O", "Zr", "Zr", "Zr", "Zr", "Sr", "Sr", "Sr", "Sr"], "cell": [[5.812, 0.0, 0.0], [0.0, 5.812, 0.0], [0.0, 0.0, 8.211578]], "positions": [[1.249176, 1.657868, 7.889033], [4.155176, 1.248132, 0.322545], [1.656824, 4.563868, 7.889033], [4.562824, 4.154132, 0.322545], [0.433001, 0.10454, 2.052894], [2.472999, 3.01054, 2.052894], [1.249176, 1.657868, 4.428333], [4.155176, 1.248132, 3.783244], [1.656824, 4.563868, 4.428333], [4.562824, 4.154132, 3.783244], [5.378999, -0.10454, 6.158683], [3.339001, 2.80146, 6.158683], [0.0, 0.0, 0.0], [2.906, 2.906, 0.0], [0.0, 0.0, 4.105789], [2.906, 2.906, 4.105789], [2.941757, -0.168638, 2.052894], [-0.035757, 2.737362, 2.052894], [2.870243, 0.168638, 6.158683], [0.035757, 3.074638, 6.158683]]}}], "superlattice": {"thicknesses_A": {"LaSc₀.₇₅Lu₀.₂₅O₃": 22.4, "SrZrO₃": 26.7}, "atoms_held": [1, 3, 6, 8, 11, 14, 17, 20, 23, 26, 29, 31, 34, 36, 39, 42, 45, 48, 51, 53, 56, 59, 63, 66, 70, 73, 76, 79, 82, 85, 89, 92, 95, 98, 102, 105, 108, 111, 115, 118], "structure_before_relaxing_A": {"symbols": ["O", "O", "O", "O", "O", "O", "O", "O", "O", "O", "O", "O", "O", "O", "O", "O", "O", "O", "O", "O", "O", "O", "O", "O", "O", "O", "O", "O", "O", "O", "O", "O", "O", "Sc", "Sc", "Sc", "Sc", "Sc", "Sc", "Sc", "Sc", "Lu", "Lu", "Lu", "La", "La", "La", "La", "La", "La", "La", "La", "La", "La", "La", "O", "O", "O", "O", "O", "O", "O", "O", "O", "O", "O", "O", "O", "O", "O", "O", "O", "O", "O", "O", "O", "O", "O", "O", "O", "O", "O", "O", "O", "O", "O", "O", "O", "O", "O", "O", "O", "O", "O", "Zr", "Zr", "Zr", "Zr", "Zr", "Zr", "Zr", "Zr", "Zr", "Zr", "Zr", "Zr", "Zr", "Sr", "Sr", "Sr", "Sr", "Sr", "Sr", "Sr", "Sr", "Sr", "Sr", "Sr", "Sr", "Sr"], "cell": [[5.812, 0.0, 0.0], [0.0, 5.812, 0.0], [-0.036022, -0.054601, 49.054446]], "positions": [[1.173478, 1.649802, 48.623314], [1.196402, 1.684548, 7.702256], [1.183303, 1.664693, 15.835644], [4.10195, 1.176107, 8.573191], [4.088851, 1.156252, 16.706579], [1.660928, 4.561437, 48.614642], [1.683852, 4.596183, 7.693585], [1.670753, 4.576328, 15.826973], [4.5894, 4.087742, 8.56452], [4.576301, 4.067887, 16.697908], [0.601407, 0.203132, 2.024312], [0.588308, 0.183277, 10.1577], [0.575209, 0.163422, 18.291088], [2.287552, 3.11759, 1.980561], [2.274453, 3.097735, 10.113949], [2.261354, 3.07788, 18.247337], [1.110724, 1.718156, 4.523438], [1.097625, 1.698301, 12.656826], [1.084526, 1.678446, 20.790214], [4.093897, 1.114259, 3.59842], [4.080798, 1.094404, 11.731808], [4.067699, 1.074549, 19.865196], [1.705004, 4.677886, 4.534968], [1.691905, 4.658031, 12.668356], [1.678806, 4.638176, 20.801744], [4.688178, 4.073989, 3.60995], [4.675079, 4.054134, 11.743338], [4.66198, 4.034279, 19.876726], [5.197495, 5.589012, 6.109076], [5.184396, 5.569157, 14.242464], [3.511349, 2.674555, 6.152827], [3.49825, 2.6547, 14.286215], [3.485151, 2.634845, 22.419603], [-0.0, 0.0, 0.0], [5.798901, 5.792145, 8.133388], [5.785802, 5.77229, 16.266776], [2.892901, 2.886145, 8.133388], [2.879802, 2.86629, 16.266776], [5.805451, 5.802072, 4.066694], [5.792352, 5.782217, 12.200082], [5.779253, 5.762362, 20.33347], [2.899451, 2.896072, 4.066694], [2.886352, 2.876217, 12.200082], [2.873253, 2.856362, 20.33347], [2.961973, 5.570131, 1.997522], [2.948874, 5.550276, 10.13091], [2.935775, 5.530421, 18.264298], [5.754264, 2.646398, 2.005716], [5.741165, 2.626543, 10.139104], [5.728066, 2.606688, 18.272492], [2.836929, 0.222013, 6.135866], [2.82383, 0.202158, 14.269254], [0.044638, 3.145747, 6.127672], [0.031539, 3.125892, 14.26106], [0.01844, 3.106037, 22.394448], [1.213154, 1.603267, 24.097167], [1.213154, 1.603267, 32.308745], [1.213154, 1.603267, 40.520323], [4.119154, 1.193531, 24.742257], [4.119154, 1.193531, 32.953835], [4.119154, 1.193531, 41.165413], [4.155176, 1.248132, 0.322545], [1.620802, 4.509267, 24.097167], [1.620802, 4.509267, 32.308745], [1.620802, 4.509267, 40.520323], [4.526802, 4.099531, 24.742257], [4.526802, 4.099531, 32.953835], [4.526802, 4.099531, 41.165413], [4.562824, 4.154132, 0.322545], [0.396979, 0.049939, 26.472606], [0.396979, 0.049939, 34.684184], [0.396979, 0.049939, 42.895762], [2.436977, 2.955939, 26.472606], [2.436977, 2.955939, 34.684184], [2.436977, 2.955939, 42.895762], [1.213154, 1.603267, 28.848045], [1.213154, 1.603267, 37.059623], [1.213154, 1.603267, 45.271201], [4.119154, 1.193531, 28.202956], [4.119154, 1.193531, 36.414534], [4.119154, 1.193531, 44.626112], [1.620802, 4.509267, 28.848045], [1.620802, 4.509267, 37.059623], [1.620802, 4.509267, 45.271201], [4.526802, 4.099531, 28.202956], [4.526802, 4.099531, 36.414534], [4.526802, 4.099531, 44.626112], [5.342977, 5.652859, 22.366817], [5.342977, 5.652859, 30.578395], [5.342977, 5.652859, 38.789973], [5.342977, 5.652859, 47.001551], [3.302979, 2.746859, 30.578395], [3.302979, 2.746859, 38.789973], [3.302979, 2.746859, 47.001551], [5.775978, 5.757399, 24.419712], [5.775978, 5.757399, 32.63129], [5.775978, 5.757399, 40.842868], [2.869978, 2.851399, 24.419712], [2.869978, 2.851399, 32.63129], [2.869978, 2.851399, 40.842868], [2.906, 2.906, 0.0], [5.775978, 5.757399, 28.525501], [5.775978, 5.757399, 36.737079], [5.775978, 5.757399, 44.948657], [2.869978, 2.851399, 28.525501], [2.869978, 2.851399, 36.737079], [2.869978, 2.851399, 44.948657], [2.905735, 5.588761, 26.472606], [2.905735, 5.588761, 34.684184], [2.905735, 5.588761, 42.895762], [5.740221, 2.682761, 26.472606], [5.740221, 2.682761, 34.684184], [5.740221, 2.682761, 42.895762], [2.834221, 0.114037, 22.366817], [2.834221, 0.114037, 30.578395], [2.834221, 0.114037, 38.789973], [2.834221, 0.114037, 47.001551], [-0.000265, 3.020037, 30.578395], [-0.000265, 3.020037, 38.789973], [-0.000265, 3.020037, 47.001551]]}, "structure_after_relaxing_A": {"symbols": ["O", "O", "O", "O", "O", "O", "O", "O", "O", "O", "O", "O", "O", "O", "O", "O", "O", "O", "O", "O", "O", "O", "O", "O", "O", "O", "O", "O", "O", "O", "O", "O", "O", "Sc", "Sc", "Sc", "Sc", "Sc", "Sc", "Sc", "Sc", "Lu", "Lu", "Lu", "La", "La", "La", "La", "La", "La", "La", "La", "La", "La", "La", "O", "O", "O", "O", "O", "O", "O", "O", "O", "O", "O", "O", "O", "O", "O", "O", "O", "O", "O", "O", "O", "O", "O", "O", "O", "O", "O", "O", "O", "O", "O", "O", "O", "O", "O", "O", "O", "O", "O", "Zr", "Zr", "Zr", "Zr", "Zr", "Zr", "Zr", "Zr", "Zr", "Zr", "Zr", "Zr", "Zr", "Sr", "Sr", "Sr", "Sr", "Sr", "Sr", "Sr", "Sr", "Sr", "Sr", "Sr", "Sr", "Sr"], "cell": [[5.812, 0.0, 0.0], [0.0, 5.812, 0.0], [-0.036022, -0.054601, 49.054446]], "positions": [[1.17861, 1.661025, 48.743143], [1.196402, 1.684548, 7.702256], [1.181645, 1.662971, 15.828421], [4.10195, 1.176107, 8.573191], [4.084398, 1.150375, 16.700218], [1.683354, 4.563869, 48.728819], [1.683852, 4.596183, 7.693585], [1.66952, 4.574883, 15.823348], [4.5894, 4.087742, 8.56452], [4.575223, 4.066438, 16.702215], [0.588473, 0.197049, 2.036241], [0.588308, 0.183277, 10.1577], [0.569914, 0.16068, 18.279966], [2.312396, 3.096712, 1.985566], [2.274453, 3.097735, 10.113949], [2.266936, 3.065567, 18.236659], [1.109801, 1.726895, 4.518053], [1.097625, 1.698301, 12.656826], [1.036838, 1.700074, 20.733306], [4.095517, 1.123432, 3.59233], [4.080798, 1.094404, 11.731808], [4.063833, 1.075205, 19.849327], [1.712551, 4.686834, 4.527675], [1.691905, 4.658031, 12.668356], [1.59667, 4.565499, 20.74603], [4.691256, 4.073645, 3.613889], [4.675079, 4.054134, 11.743338], [4.639394, 4.031849, 19.913007], [5.196495, 5.588823, 6.109414], [5.184396, 5.569157, 14.242464], [3.514199, 2.673087, 6.155658], [3.49825, 2.6547, 14.286215], [3.451249, 2.7195, 22.443139], [0.029723, -0.011634, -0.033277], [5.798901, 5.792145, 8.133388], [5.782367, 5.773646, 16.262767], [2.892901, 2.886145, 8.133388], [2.879124, 2.862481, 16.264609], [5.803035, 5.802008, 4.063754], [5.792352, 5.782217, 12.200082], [5.786847, 5.762043, 20.308219], [2.906087, 2.904814, 4.079695], [2.886352, 2.876217, 12.200082], [2.852279, 2.837088, 20.321056], [2.946124, 5.597608, 1.992139], [2.948874, 5.550276, 10.13091], [2.929949, 5.523719, 18.262348], [5.752472, 2.637843, 2.005336], [5.741165, 2.626543, 10.139104], [5.724917, 2.609561, 18.281737], [2.837581, 0.222943, 6.140145], [2.82383, 0.202158, 14.269254], [0.046397, 3.146651, 6.129136], [0.031539, 3.125892, 14.26106], [0.016247, 3.126261, 22.288978], [1.167065, 1.655777, 24.029445], [1.213154, 1.603267, 32.308745], [1.212168, 1.603157, 40.517376], [4.098122, 1.195505, 24.808444], [4.119154, 1.193531, 32.953835], [4.115384, 1.191909, 41.161629], [4.140089, 1.258345, 0.439666], [1.583017, 4.493115, 24.05523], [1.620802, 4.509267, 32.308745], [1.62108, 4.509277, 40.518643], [4.51695, 4.1106, 24.785846], [4.526802, 4.099531, 32.953835], [4.526111, 4.096268, 41.162564], [4.559335, 4.139499, 0.435328], [0.417325, 0.070461, 26.471576], [0.396979, 0.049939, 34.684184], [0.39274, 0.051937, 42.895813], [2.41927, 2.963314, 26.481571], [2.436977, 2.955939, 34.684184], [2.432187, 2.954505, 42.89049], [1.216758, 1.60791, 28.858192], [1.213154, 1.603267, 37.059623], [1.210831, 1.609345, 45.270764], [4.12593, 1.206321, 28.207776], [4.119154, 1.193531, 36.414534], [4.111451, 1.193936, 44.617987], [1.62114, 4.515411, 28.851429], [1.620802, 4.509267, 37.059623], [1.619815, 4.507294, 45.266398], [4.520745, 4.113523, 28.202143], [4.526802, 4.099531, 36.414534], [4.520365, 4.099869, 44.61777], [5.278187, 5.578164, 22.405857], [5.344068, 5.654587, 30.577325], [5.342977, 5.652859, 38.789973], [5.330016, 5.637342, 46.998555], [3.305625, 2.751274, 30.579911], [3.302979, 2.746859, 38.789973], [3.32284, 2.73617, 46.992953], [5.744144, 5.788295, 24.412061], [5.775978, 5.757399, 32.63129], [5.775612, 5.756721, 40.851158], [2.879883, 2.863054, 24.436035], [2.869978, 2.851399, 32.63129], [2.869336, 2.850827, 40.838028], [2.872065, 2.907624, -0.056643], [5.780495, 5.762602, 28.524784], [5.775978, 5.757399, 36.737079], [5.765887, 5.762277, 44.9727], [2.868163, 2.852795, 28.533146], [2.869978, 2.851399, 36.737079], [2.867471, 2.853523, 44.927893], [2.905512, 5.584943, 26.50822], [2.905735, 5.588761, 34.684184], [2.899708, 5.590083, 42.891792], [5.735297, 2.691886, 26.49118], [5.740221, 2.682761, 34.684184], [5.738198, 2.680673, 42.894891], [2.807584, 0.144754, 22.332083], [2.837044, 0.114781, 30.586725], [2.834221, 0.114037, 38.789973], [2.834567, 0.116519, 46.975447], [-0.000583, 3.023512, 30.585934], [-0.000265, 3.020037, 38.789973], [0.002752, 3.044593, 46.988452]]}}, "run_times": ["r²SCAN relaxation of a strained layer in the DFT code, 4 runs (20 atoms): 45 to 154 s each on 16 vCPUs (AMD EPYC, Intel Xeon).", "r²SCAN bands and permittivity of a strained layer in the DFT code, 2 runs (20 atoms): 98 to 266 s each on 16 vCPUs (Intel Xeon).", "r²SCAN, HSE06, dielectric-dependent hybrid and spin–orbit levels of a strained layer in the DFT code, 2 runs (20 atoms): 235 to 520 s each on 16 vCPUs (AMD EPYC, Intel Xeon).", "r²SCAN relaxation of the superlattice (120 atoms): 352 s on 16 vCPUs (Intel Xeon)."]}